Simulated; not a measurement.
{"material": "amorphous SiO₂/largely crystalline HfO₂ with an oxide layer of 50% Ca and 50% Nb, at 3.6×10¹⁴ cations/cm²", "family": "thinner and thicker dipole layers between amorphous silica and largely crystalline hafnia", "design": {"dopant": "Ca", "codopant": "Nb", "share": 50, "cations": 4}, "added_cations_1e14_per_cm2": {"Ca": 1.81, "Nb": 1.81}, "method": "Learned potentials made this structure. NEP89 quenched the two films, and PET-MAD relaxed them, and then, with every mass set to 25 u, melted the middle of the stack at 5000 K, held it at 3200 K for 4.5 ps, cooled it to 1400 K in 9 ps and then to 100 K, and relaxed it. r²SCAN at 500 eV (PAW, Γ point, dipole correction) then relaxed it for up to 12 steps, towards 0.12 eV/Å. Atoms tagged 0 stayed where the potentials put them, and those tagged 2 moved as one body. The undoped stacks' and crystalline oxides' values were calculated beforehand in the DFT code, with the same PAW files. A threshold shift is the vacuum step of a blank, which is the same stack with a layer of HfO₂, less this stack's. The blank's layer has as many cations as this one. What HSE06 adds to the blank is taken from a blank with eight. No cell was tested for whether bonds still join the silica to the hafnia.", "check_against_measurements": "At this dose the method failed its check. With La, Al and Y, mean shifts from the blank were 0.165 V off, where predicting no shift gives 0.166, though the three came out in the measured order. From the stack with no layer, which wasn't the check's zero, they were 0.05 V off. The measured values were interpolated or scaled from other doses, and the other elements and quantities are unchecked at this one. No measured shift was compared for Ca. No measured shift was compared for Nb.", "limits": "There is no silicon channel, gate metal or fixed charge, and the layer was put at the interface by hand. The potentials have no explicit long-range electrostatics. PET-MAD's energies favour large dipoles more than r²SCAN's do, so it probably exaggerates differences between layers. The slab's free faces can set its gap. The melt's height is fixed by an assumed volume for each oxide, which the added thickness mostly repeats.", "note": "This is one small glass. Its step scatters from glass to glass by 0.6 to 1.2 V, depending on the layer, so only the mean of many is a prediction. A state's shares are as the DFT code divides it among the atoms, and another division would give other shares.", "zero_of_the_shifts": "The blank only adds HfO₂ to HfO₂, which should shift nothing, yet its vacuum step lies 0.21 ± 0.05 V from that of the stack with no layer, for an unknown cause. So the zero of these shifts is unsure by about that much, and those from the blank were mostly more negative than the measured ones.", "threshold_shift_of_all_cells_V": {"mean": -0.224, "standard_error": 0.067, "cells": 128, "mean_from_the_stack_with_no_layer": -0.011}, "r2SCAN": {"vacuum_step_hafnia_less_silica_eV": -1.013, "slab_gap_eV": 3.677, "highest_filled_state_shares": {"O": 0.94, "Si": 0.03, "Hf": 0.02, "Ca": 0.01, "Nb": 0.0}, "lowest_empty_state_shares": {"O": 0.32, "Si": 0.0, "Hf": 0.15, "Ca": 0.01, "Nb": 0.51}, "threshold_shift_V": -1.067, "largest_force_left_eV_per_angstrom": 0.118, "dopants": {"Ca": {"effective_coordination_number": 4.46, "oxygen_bond_angstrom": 2.333, "share_of_its_oxygens_on_Si": 0.3, "share_of_its_oxygens_on_Hf": 0.6}, "Nb": {"effective_coordination_number": 4.49, "oxygen_bond_angstrom": 1.942, "share_of_its_oxygens_on_Si": 0.09, "share_of_its_oxygens_on_Hf": 0.73}}, "Si_O_Si_bridges": 46, "oxygens_on_one_Si": 4, "O_O_bonds": 0}, "structure_from_the_learned_potentials": {"cell_angstrom": [10.5, 10.5, 28.0], "elements": "O O O O O Si O Si O O O O Si O Si O Si O Si O O O O Si O Si Si Si O Si O O O Si O Si Si O Si Si O O Si O O Si O Si O O O O O O O Si Si O O O O Si O O O O O O Si O O Si O Hf O O O O Hf Hf O O Hf O O Hf O O Hf O Hf O O O O O Hf O Hf O O O O O O O Hf O O O Hf Hf Hf O O Hf O Hf Hf O O O Hf Hf Hf O O O O O O Hf Hf Hf O O Hf O O O O O O Hf Ca O Ca O O Nb O O O Nb O", "tags": "00010111010101100110000000010110111000000010110111001100010111111011110112222121121122112121222212112222122121122112121222111122211211121111121211111111111", "positions_angstrom": [[1.98, 3.914, 8.016], [7.871, 2.614, 8.134], [5.545, 5.747, 6.638], [5.031, 8.101, 10.56], [4.013, 0.08, 6.057], [1.609, 1.208, 12.146], [3.383, 5.168, 10.391], [0.72, 4.261, 11.895], [9.98, 6.447, 5.256], [8.089, 2.465, 13.21], [4.756, 4.007, 8.405], [5.902, 1.002, 11.44], [0.583, 4.335, 8.745], [7.054, 9.543, 10.075], [3.778, 8.648, 11.498], [0.914, 9.46, 8.995], [7.845, 2.907, 6.518], [1.028, 2.739, 12.312], [2.054, 10.475, 9.574], [8.814, 4.104, 5.997], [8.344, 1.584, 5.683], [6.611, 7.559, 8.315], [1.002, 4.284, 5.602], [5.262, 9.753, 6.674], [1.362, 9.98, 6.481], [8.335, 0.04, 6.205], [10.143, 5.045, 6.096], [7.937, 0.947, 13.825], [5.351, 8.254, 6.05], [5.7, 4.559, 12.347], [8.952, 0.809, 15.081], [2.798, 0.661, 8.309], [9.799, 4.574, 12.624], [7.364, 0.301, 11.046], [3.257, 1.335, 12.534], [9.176, 7.733, 5.894], [5.084, 4.227, 6.836], [10.095, 8.07, 7.191], [2.203, 3.553, 6.428], [0.196, 9.522, 7.546], [6.27, 3.27, 6.268], [4.989, 9.603, 8.261], [4.599, 1.892, 11.838], [9.394, 0.018, 7.46], [8.432, 1.155, 10.17], [4.467, 4.062, 9.934], [2.123, 1.965, 6.123], [3.148, 5.842, 11.846], [6.522, 0.311, 14.445], [5.804, 4.51, 10.741], [6.756, 10.362, 6.545], [8.835, 9.25, 5.276], [2.78, 7.37, 11.673], [8.101, 0.006, 12.469], [10.26, 2.956, 8.918], [2.582, 0.539, 6.71], [6.294, 7.138, 6.767], [3.105, 9.71, 10.504], [7.734, 7.048, 6.086], [4.493, 5.572, 12.808], [8.395, 3.587, 10.728], [8.398, 3.81, 12.352], [7.195, 4.82, 12.849], [1.948, 5.073, 12.609], [1.413, 1.084, 10.527], [10.331, 5.324, 7.698], [4.071, 2.598, 10.473], [0.714, 4.776, 10.325], [8.767, 2.575, 9.486], [5.097, 3.106, 12.89], [3.7, 4.014, 6.019], [5.903, 8.692, 9.308], [7.071, 2.254, 17.147], [1.868, 7.366, 21.216], [5.366, 0.683, 22.744], [0.118, 0.997, 20.918], [5.365, 3.49, 22.682], [7.203, 5.15, 17.079], [8.869, 2.116, 21.212], [5.398, 1.026, 17.516], [0.137, 2.382, 17.063], [1.866, 0.684, 22.739], [1.776, 1.097, 17.183], [8.849, 10.169, 18.777], [5.37, 8.744, 22.69], [5.369, 7.367, 21.221], [5.407, 10.176, 18.992], [1.889, 2.466, 19.01], [3.619, 10.032, 22.316], [4.245, 9.864, 16.808], [0.12, 10.034, 22.314], [5.416, 7.614, 19.044], [3.618, 0.998, 20.924], [8.868, 5.931, 22.742], [5.363, 5.93, 22.744], [7.122, 8.775, 20.739], [3.434, 9.257, 14.956], [0.118, 6.25, 20.922], [8.904, 1.114, 17.261], [3.656, 2.131, 17.064], [1.866, 5.93, 22.737], [3.618, 6.25, 20.922], [1.864, 3.491, 22.677], [7.117, 6.251, 20.929], [0.914, 0.09, 12.987], [3.611, 3.52, 20.727], [0.115, 4.78, 22.306], [1.976, 8.074, 15.427], [0.118, 8.771, 20.736], [8.888, 4.891, 18.969], [0.208, 3.8, 18.542], [3.614, 4.78, 22.308], [5.367, 2.116, 21.215], [8.891, 2.381, 18.984], [7.131, 7.702, 17.07], [7.119, 10.033, 22.32], [5.358, 2.377, 19.064], [1.867, 2.115, 21.208], [7.13, 9.016, 18.694], [1.871, 8.742, 22.685], [8.867, 3.492, 22.68], [0.113, 3.521, 20.723], [3.674, 3.718, 18.488], [5.425, 6.204, 17.418], [0.171, 9.009, 18.59], [0.066, 10.347, 16.997], [7.116, 3.524, 20.729], [7.118, 1.001, 20.93], [8.87, 8.743, 22.694], [2.03, 10.157, 18.572], [2.273, 0.372, 15.394], [7.116, 4.781, 22.313], [7.16, 3.714, 18.61], [3.633, 8.803, 18.587], [8.839, 7.638, 19.098], [8.873, 0.684, 22.741], [8.846, 6.312, 17.544], [2.041, 4.952, 18.286], [5.391, 4.919, 18.957], [8.355, 8.433, 14.677], [10.45, 5.213, 17.03], [3.627, 8.774, 20.734], [1.8, 7.705, 19.054], [8.869, 7.37, 21.222], [3.471, 3.907, 14.805], [7.086, 10.262, 16.976], [0.097, 9.578, 14.758], [10.473, 7.653, 17.058], [5.312, 8.09, 15.065], [1.676, 6.463, 16.807], [2.013, 5.404, 15.45], [3.559, 7.164, 17.294], [3.989, 9.196, 12.984], [6.853, 9.056, 15.364], [4.37, 4.639, 16.687]]}, "structure_after_r2SCAN": {"cell_angstrom": [10.5, 10.5, 28.0], "elements": "O O O O O Si O Si O O O O Si O Si O Si O Si O O O O Si O Si Si Si O Si O O O Si O Si Si O Si Si O O Si O O Si O Si O O O O O O O Si Si O O O O Si O O O O O O Si O O Si O Hf O O O O Hf Hf O O Hf O O Hf O O Hf O Hf O O O O O Hf O Hf O O O O O O O Hf O O O Hf Hf Hf O O Hf O Hf Hf O O O Hf Hf Hf O O O O O O Hf Hf Hf O O Hf O O O O O O Hf Ca O Ca O O Nb O O O Nb O", "tags": "00010111010101100110000000010110111000000010110111001100010111111011110112222121121122112121222212112222122121122112121222111122211211121111121211111111111", "positions_angstrom": [[1.98, 3.914, 8.016], [7.871, 2.614, 8.134], [5.545, 5.747, 6.638], [5.047, 8.015, 10.458], [4.013, 0.08, 6.057], [1.761, 1.268, 12.098], [3.476, 5.378, 10.371], [0.829, 4.284, 11.865], [9.98, 6.447, 5.256], [8.238, 2.557, 13.165], [4.756, 4.007, 8.405], [5.974, 1.101, 11.284], [0.583, 4.335, 8.745], [7.063, 9.547, 10.059], [3.906, 8.68, 11.427], [0.914, 9.46, 8.995], [7.845, 2.907, 6.518], [1.108, 2.762, 12.295], [2.067, 10.464, 9.565], [8.814, 4.104, 5.997], [8.344, 1.584, 5.683], [6.611, 7.559, 8.315], [1.002, 4.284, 5.602], [5.262, 9.753, 6.674], [1.362, 9.98, 6.481], [8.335, 0.04, 6.205], [10.143, 5.045, 6.096], [8.188, 1.033, 13.738], [5.351, 8.254, 6.05], [5.839, 4.647, 12.277], [9.372, 0.829, 14.82], [2.798, 0.661, 8.309], [9.914, 4.641, 12.58], [7.407, 0.332, 10.977], [3.396, 1.43, 12.471], [9.176, 7.733, 5.894], [5.084, 4.227, 6.836], [10.095, 8.07, 7.191], [2.203, 3.553, 6.428], [0.196, 9.522, 7.546], [6.27, 3.27, 6.268], [4.989, 9.603, 8.261], [4.713, 1.993, 11.754], [9.394, 0.018, 7.46], [8.5, 1.154, 10.117], [4.509, 4.221, 9.923], [2.123, 1.965, 6.123], [3.254, 5.926, 11.888], [6.808, 0.477, 14.495], [5.89, 4.634, 10.672], [6.756, 10.362, 6.545], [8.835, 9.25, 5.276], [2.912, 7.475, 11.889], [8.15, 0.069, 12.393], [10.26, 2.956, 8.918], [2.582, 0.539, 6.71], [6.294, 7.138, 6.767], [3.118, 9.659, 10.449], [7.734, 7.048, 6.086], [4.621, 5.605, 12.784], [8.434, 3.623, 10.696], [8.512, 3.896, 12.305], [7.324, 4.923, 12.791], [2.043, 5.108, 12.554], [1.51, 1.134, 10.491], [10.331, 5.324, 7.698], [4.086, 2.78, 10.492], [0.781, 4.786, 10.298], [8.78, 2.591, 9.47], [5.305, 3.158, 12.81], [3.7, 4.014, 6.019], [5.926, 8.694, 9.278], [7.745, 2.353, 16.802], [2.546, 7.471, 20.869], [6.044, 0.788, 22.397], [0.796, 1.102, 20.57], [6.043, 3.595, 22.335], [7.86, 5.236, 16.74], [9.547, 2.221, 20.864], [6.082, 1.109, 17.128], [0.789, 2.504, 16.718], [2.544, 0.788, 22.392], [2.405, 1.202, 16.902], [9.53, 10.262, 18.478], [6.048, 8.848, 22.343], [6.047, 7.472, 20.873], [6.064, 10.29, 18.658], [2.55, 2.54, 18.675], [4.297, 10.137, 21.968], [4.961, 9.892, 16.495], [0.798, 10.139, 21.966], [6.092, 7.711, 18.708], [4.296, 1.103, 20.577], [9.546, 6.036, 22.394], [6.041, 6.035, 22.396], [7.8, 8.88, 20.392], [4.019, 9.396, 14.71], [0.796, 6.355, 20.574], [9.543, 1.196, 16.956], [4.307, 2.222, 16.732], [2.544, 6.035, 22.39], [4.296, 6.355, 20.574], [2.542, 3.595, 22.329], [7.795, 6.356, 20.581], [1.172, 0.068, 12.896], [4.289, 3.625, 20.379], [0.793, 4.884, 21.959], [2.578, 8.211, 15.222], [0.796, 8.875, 20.388], [9.553, 4.982, 18.623], [0.878, 3.902, 18.211], [4.292, 4.885, 21.96], [6.045, 2.221, 20.868], [9.555, 2.479, 18.651], [7.737, 7.787, 16.735], [7.797, 10.138, 21.972], [6.043, 2.469, 18.699], [2.545, 2.22, 20.861], [7.782, 9.111, 18.379], [2.549, 8.846, 22.338], [9.544, 3.597, 22.333], [0.791, 3.626, 20.376], [4.36, 3.802, 18.175], [6.069, 6.273, 17.081], [0.817, 9.102, 18.245], [0.717, 10.457, 16.662], [7.794, 3.629, 20.382], [7.796, 1.106, 20.583], [9.548, 8.847, 22.346], [2.697, 10.223, 18.222], [2.997, 0.563, 15.12], [7.794, 4.886, 21.965], [7.82, 3.803, 18.263], [4.312, 8.889, 18.258], [9.498, 7.725, 18.75], [9.551, 0.789, 22.394], [9.493, 6.393, 17.211], [2.709, 5.016, 17.973], [6.056, 5.02, 18.638], [8.81, 8.499, 14.322], [11.132, 5.34, 16.722], [4.304, 8.879, 20.387], [2.431, 7.777, 18.686], [9.547, 7.474, 20.874], [3.919, 3.696, 14.752], [7.77, 10.326, 16.721], [0.488, 9.442, 14.577], [11.046, 7.781, 16.682], [5.85, 8.1, 14.737], [2.32, 6.584, 16.503], [2.711, 5.526, 15.168], [4.223, 7.23, 17.003], [4.441, 9.388, 12.745], [7.353, 9.066, 15.133], [5.03, 4.695, 16.381]]}, "run_times": ["melt and quench of 2 cells with the learned potential PET-MAD, 64 runs (155 atoms): 2,238 to 5,243 s each on 4 vCPUs (AMD EPYC, Intel Xeon).", "r²SCAN relaxation, 128 runs (155 atoms): 98 to 640 s each on 16 vCPUs (AMD EPYC, Intel Xeon).", "HSE06 single point, 4 runs (155 atoms): 400 to 647 s each on 16 vCPUs (AMD EPYC)."]}